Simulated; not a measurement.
{"formula": "NiAu2GeO4", "space_group": "P2/m", "property": "lattice thermal conductivity", "of": {"temperature_K": 300}, "method": {"name": "the phonons' Boltzmann equation with three-phonon, four-phonon and isotope scattering but none by spins, and wave-like tunnelling between branches, on forces from r²SCAN+U", "program": "The DFT code, phono3py 4.13 and FourPhonon 1.3, with our own scripts for the force constants", "known_error": "In our test of r²SCAN near 300 K on 44 crystals that are bonded in three dimensions, it lay typically 13% above single crystals' measured values and 50% above polycrystals', and one in ten was off by a factor of 2. None of those was a metal or a magnet, or held hydrogen."}, "notes": ["The conductivity is a mean over directions, for the perfect lattice as it is at 0 K, whether or not that survives to this temperature.", "The force constants were fitted to the forces in 86 randomly displaced supercells, without the long-range forces of Born charges, for which the crystal's gap in r²SCAN+U is too narrow.", "The forces are those of the antiferromagnetic state that was calculated, at 0 K. Heat that the spins carry is left out, and so is their scattering of phonons. That scattering would lower the lattice's part, above all where the spins are disordered. In our test at 300 K, MnF₂, MnO and MnTe, and NiO and Fe₂O₃ with a U, came out at 0.7 to 1.4 times their measured conductivities, but Cr₂O₃ at 3.4 times.", "The strongest bonds set the cubic forces' share, which says little of a loosely held atom.", "The carriers' medians are weighted by the heat that each mode carries, and that of the free path needn't be the product of the other two. These medians follow whichever modes still carry the heat, so more scattering can raise them.", "Branches are counted from the lowest at each wavevector.", "The phonons' mesh has 1,377 wavevectors, and a listed mode's share of the heat is that of all its equivalent wavevectors together. The modes nearest Γ also stand for the longer waves that the mesh misses, so their shares, and those of the lowest frequencies, depend on the mesh.", "Tunnelling between branches is in the conductivity, and is left out of the shares of the heat and of the medians.", "The grains' walls are taken to scatter every phonon. The values by axis within one grain include tunnelling.", "The crystal is taken as perfectly ordered, and any mixing of its elements on one kind of site, as in a solid solution, would usually lower the conductivity, and greatly if their masses differ widely.", "An element's sites are numbered in the order in which the structure lists them.", "The heat capacity and the diffusivity too are the vibrations' alone.", "Wavevectors q are in the reciprocal axes of the conventional cell.", "The values leave out spin–orbit coupling.", "The remaining notes are on the crystal's structure and ground state.", "The ground state's two gaps alone don't show whether spin–orbit coupling has inverted the bands.", "In our tests on oxides of divalent Mn or Ni, the gap in r²SCAN with a U was mostly too narrow, by up to 1.8 eV.", "r²SCAN+U can choose the wrong magnetic order, or give one to a crystal that really has none."], "structure": {"cell": {"a": 5.226, "b": 2.977, "c": 6.428, "beta": 107.55}, "sites": [["Ni", "1a", 0, 0, 0], ["Au", "1f", 0, 0.5, 0.5], ["Au", "1g", 0.5, 0, 0.5], ["Ge", "1e", 0.5, 0.5, 0], ["O", "2m", 0.4096, 0, 0.161], ["O", "2n", 0.1369, 0.5, 0.8411]], "relaxed_in": "r²SCAN+U (U = 2.4 eV on Ni)", "starting_structure": "a calculated one, made by putting other elements into a structure from the Materials Project or the Crystallography Open Database and relaxing it with the learned potential PET-OMat"}, "values": {"conductivity_W_per_m_K": 19, "conductivity_by_axis_W_per_m_K": {"a": 15, "b": 19, "c": 24}, "principal_conductivities_W_per_m_K": [15, 19, 24], "isotopically_pure_conductivity_W_per_m_K": 20, "conductivity_in_100_nm_grains_W_per_m_K": 11, "conductivity_by_axis_within_one_100_nm_grain_W_per_m_K": {"a": 10, "b": 13, "c": 9.8}, "frequency_below_which_heat_is_carried_in_100_nm_grains_cm-1": {"50%": 95, "90%": 265}, "percent_of_heat_by_the_lowest_three_branches_in_100_nm_grains": 41, "lattice_thermal_diffusivity_mm2_per_s": 7.1, "isochoric_heat_capacity_MJ_per_m3_K": 2.73, "heat_carriers": {"median_free_path_nm": 66, "median_speed_km_per_s": 2.8, "median_lifetime_ps": 27, "percent_of_heat_capacity_that_carries_half_the_heat": 1.9}, "frequency_below_which_heat_is_carried_cm-1": {"50%": 68, "90%": 217}, "percent_of_heat_by_frequency_cm-1": {"0 to 50": 35, "50 to 100": 35, "100 to 150": 13, "150 to 200": 6, "200 to 250": 5, "250 to 300": 3, "over 300": 3}, "percent_of_heat_by_branch": {"1": 23, "2": 17, "3": 19, "4": 10, "5": 5, "6": 3, "7 to 24": 24}, "modes_that_carry_the_most_heat": [{"branch": 1, "at": "q = (1/9, 1/17, 0)", "equivalent_wavevectors": 4, "frequency_cm-1": 20, "speed_km_per_s": 3.7, "lifetime_ps": 220, "percent_of_heat": 3.3}, {"branch": 3, "at": "q = (0, 0, 1/9)", "equivalent_wavevectors": 2, "frequency_cm-1": 40, "speed_km_per_s": 6.6, "lifetime_ps": 140, "percent_of_heat": 3.3}, {"branch": 1, "at": "q = (1/9, 0, 0)", "equivalent_wavevectors": 2, "frequency_cm-1": 17, "speed_km_per_s": 4.3, "lifetime_ps": 250, "percent_of_heat": 3.1}, {"branch": 3, "at": "q = (0, 1/17, 1/9)", "equivalent_wavevectors": 4, "frequency_cm-1": 45, "speed_km_per_s": 5.5, "lifetime_ps": 83, "percent_of_heat": 2.5}, {"branch": 1, "at": "q = (0, 1/17, 0)", "equivalent_wavevectors": 2, "frequency_cm-1": 11, "speed_km_per_s": 1.7, "lifetime_ps": 720, "percent_of_heat": 1.3}, {"branch": 2, "at": "q = (0, 0, 1/9)", "equivalent_wavevectors": 2, "frequency_cm-1": 10, "speed_km_per_s": 1.7, "lifetime_ps": 690, "percent_of_heat": 1.1}, {"branch": 3, "at": "q = (1/9, 1/17, 1/9)", "equivalent_wavevectors": 4, "frequency_cm-1": 60, "speed_km_per_s": 5.0, "lifetime_ps": 46, "percent_of_heat": 1.0}, {"branch": 2, "at": "q = (1/9, 0, −1/9)", "equivalent_wavevectors": 2, "frequency_cm-1": 24, "speed_km_per_s": 3.9, "lifetime_ps": 95, "percent_of_heat": 0.9}], "heat_capacity_weighted_anharmonic_linewidth_percent_of_frequency": 1.1, "cubic_forces_at_classical_thermal_displacements_percent_of_harmonic": 16, "four_phonon_percent_of_heat_carrying_phonons_scattering": 14, "tunnelling_percent_of_conductivity": 1}, "ground_state": {"method": "r²SCAN+U", "program": "dft", "energy_above_hull_meV_per_atom": 22, "magnetic_order": "antiferromagnetic"}, "notes_on_the_results": {"notes": ["The direction of the lowest principal value lies 2° from a.", "The conductivity would be 27% higher without four-phonon scattering, and 2% lower in the relaxation-time approximation.", "Our own correction for the longest sound waves, which phono3py's mesh samples poorly, gives 9% of the conductivity.", "By the fitted force constants, the lowest optical mode at Γ is 75 cm⁻¹, moving the atoms mostly along b, with 100% of its kinetic energy on Au (52% on Au2 and 48% on Au1); and the lowest mode of the waves that double the cell, at q = (0, 0, 1/2), is 51 cm⁻¹, moving the atoms mostly along b, with 40% of its kinetic energy on Ge, 31% on Ni and 29% on O (15% on O2 and 14% on O1). A mode can be low because its atoms are heavy, so these shares needn't show which atom is held most loosely.", "A separate calculation of its harmonic spectrum, by frozen waves, found no imaginary mode at its own wavevectors."]}, "run_times": {"this_property": ["Drawing of randomly displaced supercells: 2 s on 4 vCPUs (AMD EPYC).", "r²SCAN+U single point, 65 runs (spin-polarised): from 81 s (80 atoms, 24 k-points) to 6.0 min (80 atoms, 48 k-points) on 16 vCPUs, summing to 3.2 h.", "r²SCAN+U single point, 15 runs (spin-polarised): from 2.6 min (48 atoms, 36 k-points) to 8.2 min (64 atoms, 3×3×3 k-mesh) on 4 vCPUs, summing to 74 min.", "r²SCAN+U single point, 10 runs (spin-polarised): from 5 s (48 atoms, 36 k-points) to 8 s (80 atoms, 36 k-points) on one H100 GPU, summing to 68 s.", "phono3py and FourPhonon, phonon Boltzmann transport with three-phonon scattering and randomly sampled four-phonon processes, after a fit of force constants to given forces (8 atoms, 1,377 three-phonon q-points): 6.3 min on 16 vCPUs (AMD EPYC).", "Together these used 58 vCPU-hours and 68 s of an H100."]}}